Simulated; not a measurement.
{"pair": "N–Pt", "atomic_numbers": [7, 78], "series": ["Short-range repulsion between N and another atom", "Short-range repulsion between Pt and another atom"], "about": "The energy of two neutral atoms as they're pushed together, over that of the separate atoms in the same method. It sets how an ion scatters and slows in plasma etching, sputtering and implantation. Each value is that of the lowest electronic state found with the nuclei at rest. A real collision can be too fast to stay in that state, and can eject electrons, and in a solid the neighbours change the last few eV.", "method": "All-electron calculations in PySCF, spin-unrestricted, with scalar relativity (spin-free X2C), Gaussian nuclei, density fitting and no spin–orbit coupling. The basis is Dyall's uncontracted all-electron triple-zeta one, to which we added even-tempered diffuse functions, and d and f functions in its gaps. It has no counterpoise correction. Of the functionals, r²SCAN is the main one, and only ωB97M-V has a term for dispersion.", "search": "At each distance r²SCAN searched the spins and the numbers of filled σ, π, δ and φ orbitals, in the like double-zeta basis, with real orbitals and the symmetry C2v. It moved one electron at a time, tried the neighbouring distances' configurations and orbitals, and tried opposite spins on the two atoms. The other methods ranked up to twelve of its configurations within 2 eV of its lowest, in that basis. Its own lowest few and each of theirs were then run in the triple-zeta basis, where each method gives its lowest. They all start from r²SCAN's orbitals, so they can miss a state that it puts higher or lacks, as where Hartree–Fock would part the two spins further, or slide into another of the same symmetry. No solution's stability was tested, so one may be a saddle point, and too high. For each free atom, up to eight within 2 eV were run in every method. A d-block atom was also run from every high-spin filling of its s and d orbitals, and of their hybrids. Under about 100 eV, Hartree–Fock then made a like search of its own for the pair, and gives the lower of its two results. MP2 and CCSD(T) weren't run on that search's states.", "correlated_methods": "CCSD(T) is unrestricted MP2 in the triple-zeta basis, plus the difference between CCSD(T) and MP2 in the double-zeta one, without its highest empty orbitals. For the pair it's the lowest over the configurations that are lowest in r²SCAN, ωB97M-V or MP2. A run with an amplitude over 0.6 has broken down, and isn't counted, for the pair or for an atom. CCSD(T) also needs the same Hartree–Fock determinant in both bases. So under 100 eV it isn't given where a jump in the difference between their MP2 correlation energies suggests otherwise, as at about 0.2% of points. MP2 and CCSD(T) correlate the outer 15 of the 85 electrons, and are given only at distances where a gap still lies between those and the rest. In MP2 tests of four heavy pairs that freeze shallow shells, that raised the repulsion by up to 4% at 20 to 110 eV, and by up to 16% at a few eV.", "formulas": "ZBL, Kr–C and Molière aren't calculations of this pair. They're the general screened Coulomb formulas that simulators of sputtering and implantation use, with the last two on Firsov's screening length, as in SDTrimSP's manual (Mutzke et al., report IPP 2019-02).", "numerical_checks": "A sample of 89 pairs was searched again, about twice as widely. Atoms with open d shells are the hardest to search, and there is one such atom in 39 of those pairs, and two in 14. Of the sample's 1845 distances, the second search was over 0.05 eV lower at 5 (at worst by 0.08 eV, for Mg–La at 2.2 Å, or 4% of its energy of 2.11 eV), and the first at 4 (at worst by 0.12 eV, for Br–Zr at 2 Å, or 7.1% of its energy of -1.67 eV). At 24 test geometries of 12 pairs, a much finer grid, exact integrals on the same density, and dropping fewer nearly dependent functions each moved r²SCAN's repulsion by at most 0.004 eV, and at most 0.7%.", "lab_check": "This sort of pair hasn't been checked against measurements, which we have only for pairs of noble gases. Pairs of noble gases missed our check against 26 curves of 14 pairs, which were fitted to the scattering of fast beams between 1954 and 1974, and mostly come from one review (Leonas, Sov. Phys. Usp. 15, 266 (1973)). At the middles of those curves, from 0.4 to 78 eV, r²SCAN's closest approach is off by a mean 5.4% (the mark was 5%, the signed mean is +3.7% and the worst 13%), CCSD(T)'s by 5.4% and the ZBL formula's by 9.7%. In its changes between pairs, of a mean 0.61 Å, r²SCAN is off by 21% (the mark was a third), with the right sign in 219 of the 222 over 0.1 Å.", "doubts": ["All the methods lack spin–orbit coupling, which is strong in Pt. In rough tests of six pairs with W, Pt, Pb or Bi (smeared r²SCAN without spin, in the double-zeta basis), it raised the repulsion by 8 to 48% at 2 to 5 eV, and moved it by up to 5% near 35 eV, and by at most 0.6% over 200 eV. So the last few eV are probably too low, and the free atom's spin needn't be the real one's."], "free_atoms_in_r²SCAN": {"N": {"spin": 3, "highest_filled_level_eV": -8.89}, "Pt": {"spin": 2, "highest_filled_level_eV": -5.54}}, "energies_eV": [{"distance_Å": 0.2, "r²SCAN": 8554.2, "LDA": 8547.1, "PBE0": 8552.5, "ωB97M-V": 8553.5, "Hartree–Fock": 8551.2, "MP2": 8549.6, "CCSD(T)": 8550.1, "ZBL": 9625.7, "Kr–C": 8979.5, "Molière": 8766.4}, {"distance_Å": 0.25, "r²SCAN": 5271.3, "LDA": 5264.0, "PBE0": 5270.6, "ωB97M-V": 5272.0, "Hartree–Fock": 5272.2, "MP2": 5270.7, "CCSD(T)": 5271.2, "ZBL": 5923.5, "Kr–C": 5525.2, "Molière": 5539.6}, {"distance_Å": 0.3, "r²SCAN": 3434.1, "LDA": 3427.2, "PBE0": 3433.9, "ωB97M-V": 3435.2, "Hartree–Fock": 3437.8, "MP2": 3436.2, "CCSD(T)": 3436.7, "ZBL": 3859.1, "Kr–C": 3599.3, "Molière": 3740.3}, {"distance_Å": 0.35, "r²SCAN": 2302.2, "LDA": 2296.6, "PBE0": 2302.1, "ωB97M-V": 2302.8, "Hartree–Fock": 2304.8, "MP2": 2303.2, "CCSD(T)": 2303.6, "ZBL": 2622.9, "Kr–C": 2442.0, "Molière": 2642.6}, {"distance_Å": 0.4, "r²SCAN": 1594.5, "LDA": 1589.5, "PBE0": 1594.3, "ωB97M-V": 1594.9, "Hartree–Fock": 1596.2, "MP2": 1594.9, "CCSD(T)": 1595.4, "ZBL": 1842.7, "Kr–C": 1709.0, "Molière": 1927.6}, {"distance_Å": 0.45, "r²SCAN": 1138.6, "LDA": 1134.3, "PBE0": 1138.6, "ωB97M-V": 1139.5, "Hartree–Fock": 1140.6, "MP2": 1139.4, "CCSD(T)": 1139.9, "ZBL": 1329.6, "Kr–C": 1226.3, "Molière": 1438.7}, {"distance_Å": 0.5, "r²SCAN": 831.7, "LDA": 827.6, "PBE0": 831.7, "ωB97M-V": 832.6, "Hartree–Fock": 834.0, "MP2": 832.9, "CCSD(T)": 833.4, "ZBL": 980.5, "Kr–C": 898.4, "Molière": 1092.1}, {"distance_Å": 0.6, "r²SCAN": 456.7, "LDA": 453.2, "PBE0": 456.8, "ωB97M-V": 457.4, "Hartree–Fock": 458.9, "MP2": 457.9, "CCSD(T)": 458.4, "ZBL": 561.5, "Kr–C": 506.8, "Molière": 652.2}, {"distance_Å": 0.7, "r²SCAN": 252.5, "LDA": 249.3, "PBE0": 252.3, "ωB97M-V": 252.8, "Hartree–Fock": 254.9, "MP2": 253.0, "CCSD(T)": 253.4, "ZBL": 338.7, "Kr–C": 301.2, "Molière": 402.5}, {"distance_Å": 0.8, "r²SCAN": 141.1, "LDA": 138.4, "PBE0": 141.0, "ωB97M-V": 141.3, "Hartree–Fock": 143.5, "MP2": 141.2, "CCSD(T)": 141.7, "ZBL": 212.4, "Kr–C": 186.1, "Molière": 254.0}, {"distance_Å": 0.9, "r²SCAN": 79.38, "LDA": 76.91, "PBE0": 79.29, "ωB97M-V": 79.5, "Hartree–Fock": 82.13, "MP2": 79.25, "CCSD(T)": 79.85, "ZBL": 137.2, "Kr–C": 118.4, "Molière": 162.9}, {"distance_Å": 1.0, "r²SCAN": 44.0, "LDA": 41.67, "PBE0": 44.0, "ωB97M-V": 44.19, "Hartree–Fock": 47.41, "MP2": 43.8, "CCSD(T)": 44.53, "ZBL": 90.84, "Kr–C": 77.03, "Molière": 105.8}, {"distance_Å": 1.1, "r²SCAN": 23.1, "LDA": 20.88, "PBE0": 23.22, "ωB97M-V": 23.41, "Hartree–Fock": 27.22, "MP2": 22.83, "CCSD(T)": 23.72, "ZBL": 61.38, "Kr–C": 50.98, "Molière": 69.46}, {"distance_Å": 1.2, "r²SCAN": 10.59, "LDA": 8.475, "PBE0": 10.82, "ωB97M-V": 11.03, "Hartree–Fock": 15.26, "MP2": 10.22, "CCSD(T)": 11.25, "ZBL": 42.24, "Kr–C": 34.18, "Molière": 45.97}, {"distance_Å": 1.3, "r²SCAN": 3.202, "LDA": 1.195, "PBE0": 3.525, "ωB97M-V": 3.763, "Hartree–Fock": 8.261, "MP2": 2.75, "CCSD(T)": 3.861, "ZBL": 29.54, "Kr–C": 23.16, "Molière": 30.63}, {"distance_Å": 1.4, "r²SCAN": -0.965, "LDA": -2.872, "PBE0": -0.56, "ωB97M-V": -0.297, "Hartree–Fock": 4.349, "MP2": -1.472, "CCSD(T)": -0.336, "ZBL": 20.97, "Kr–C": 15.82, "Molière": 20.53}, {"distance_Å": 1.5, "r²SCAN": -3.099, "LDA": -4.921, "PBE0": -2.63, "ωB97M-V": -2.346, "Hartree–Fock": 2.226, "MP2": -3.298, "CCSD(T)": -2.52, "ZBL": 15.09, "Kr–C": 10.88, "Molière": 13.84}], "closest_approach": {"about": "The turning point of a head-on collision with that energy in the centre-of-mass frame, by interpolating each method's energies.", "values": [{"energy_eV": 1, "distance_Å": {"r²SCAN": 1.345, "LDA": 1.304, "PBE0": 1.354, "ωB97M-V": 1.36, "MP2": 1.333, "CCSD(T)": 1.361, "ZBL": 2.486, "Kr–C": 2.167, "Molière": 2.19}, "formulas'_errors_in_%_of_r²SCAN's_distance": {"ZBL": 84.8, "Kr–C": 61.1, "Molière": 62.8}, "of_the_methods_but_Hartree–Fock": {"spread_in_%_of_r²SCAN's_distance": 4.3, "against_ZBL": "all stop the atoms closer together"}}, {"energy_eV": 3, "distance_Å": {"r²SCAN": 1.304, "LDA": 1.269, "PBE0": 1.31, "ωB97M-V": 1.315, "Hartree–Fock": 1.456, "MP2": 1.296, "CCSD(T)": 1.316, "ZBL": 2.052, "Kr–C": 1.855, "Molière": 1.897}, "formulas'_errors_in_%_of_r²SCAN's_distance": {"ZBL": 57.4, "Kr–C": 42.3, "Molière": 45.5}, "of_the_methods_but_Hartree–Fock": {"spread_in_%_of_r²SCAN's_distance": 3.6, "against_ZBL": "all stop the atoms closer together"}}, {"energy_eV": 10, "distance_Å": {"r²SCAN": 1.206, "LDA": 1.184, "PBE0": 1.209, "ωB97M-V": 1.211, "Hartree–Fock": 1.269, "MP2": 1.202, "CCSD(T)": 1.214, "ZBL": 1.631, "Kr–C": 1.523, "Molière": 1.583}, "formulas'_errors_in_%_of_r²SCAN's_distance": {"ZBL": 35.2, "Kr–C": 26.2, "Molière": 31.2}, "of_the_methods_but_Hartree–Fock": {"spread_in_%_of_r²SCAN's_distance": 2.4, "against_ZBL": "all stop the atoms closer together"}}, {"energy_eV": 30, "distance_Å": {"r²SCAN": 1.061, "LDA": 1.05, "PBE0": 1.061, "ωB97M-V": 1.062, "Hartree–Fock": 1.083, "MP2": 1.06, "CCSD(T)": 1.064, "ZBL": 1.296, "Kr–C": 1.233, "Molière": 1.305}, "formulas'_errors_in_%_of_r²SCAN's_distance": {"ZBL": 22.1, "Kr–C": 16.2, "Molière": 23.0}, "of_the_methods_but_Hartree–Fock": {"spread_in_%_of_r²SCAN's_distance": 1.4, "against_ZBL": "all stop the atoms closer together"}}, {"energy_eV": 100, "distance_Å": {"r²SCAN": 0.86, "LDA": 0.856, "PBE0": 0.86, "ωB97M-V": 0.86, "Hartree–Fock": 0.864, "MP2": 0.86, "CCSD(T)": 0.861, "ZBL": 0.976, "Kr–C": 0.939, "Molière": 1.013}, "formulas'_errors_in_%_of_r²SCAN's_distance": {"ZBL": 13.5, "Kr–C": 9.2, "Molière": 17.8}, "of_the_methods_but_Hartree–Fock": {"spread_in_%_of_r²SCAN's_distance": 0.6, "against_ZBL": "all stop the atoms closer together"}}, {"energy_eV": 300, "distance_Å": {"r²SCAN": 0.671, "LDA": 0.669, "PBE0": 0.671, "ωB97M-V": 0.671, "Hartree–Fock": 0.672, "MP2": 0.671, "CCSD(T)": 0.671, "ZBL": 0.725, "Kr–C": 0.701, "Molière": 0.763}, "formulas'_errors_in_%_of_r²SCAN's_distance": {"ZBL": 8.1, "Kr–C": 4.5, "Molière": 13.8}, "of_the_methods_but_Hartree–Fock": {"spread_in_%_of_r²SCAN's_distance": 0.4, "against_ZBL": "all stop the atoms closer together"}}, {"energy_eV": 1000, "distance_Å": {"r²SCAN": 0.4704, "LDA": 0.4697, "PBE0": 0.4704, "ωB97M-V": 0.4705, "Hartree–Fock": 0.4707, "MP2": 0.4705, "CCSD(T)": 0.4706, "ZBL": 0.4967, "Kr–C": 0.4824, "Molière": 0.517}, "formulas'_errors_in_%_of_r²SCAN's_distance": {"ZBL": 5.6, "Kr–C": 2.6, "Molière": 9.8}, "of_the_methods_but_Hartree–Fock": {"spread_in_%_of_r²SCAN's_distance": 0.2, "against_ZBL": "all stop the atoms closer together"}}, {"energy_eV": 3000, "distance_Å": {"r²SCAN": 0.3165, "LDA": 0.3162, "PBE0": 0.3165, "ωB97M-V": 0.3165, "Hartree–Fock": 0.3166, "MP2": 0.3166, "CCSD(T)": 0.3166, "ZBL": 0.3321, "Kr–C": 0.3229, "Molière": 0.3311}, "formulas'_errors_in_%_of_r²SCAN's_distance": {"ZBL": 4.9, "Kr–C": 2.0, "Molière": 4.6}, "of_the_methods_but_Hartree–Fock": {"spread_in_%_of_r²SCAN's_distance": 0.1, "against_ZBL": "all stop the atoms closer together"}}]}, "momentum_transfer_cross_section": {"about": "The classical scattering integral of 1 − cos θ over the impact area, at that energy in the centre-of-mass frame, by our own quadrature. A calculated curve counts only where it's positive, so the pair's attraction is left out. The nuclear stopping is the energy that the moving atom loses to one at rest, integrated over the impact area, and so is that area times half its loss in a head-on collision. It's for the elements' mean masses, and leaves out electronic stopping.", "values": [{"energy_eV": 100, "area_Å²": {"r²SCAN": 2.7, "LDA": 2.66, "PBE0": 2.69, "ωB97M-V": 2.7, "MP2": 2.69, "CCSD(T)": 2.7, "ZBL": 3.57, "Kr–C": 3.29, "Molière": 3.79}, "formulas'_errors_in_%_of_r²SCAN's_area": {"ZBL": 32.4, "Kr–C": 22.1, "Molière": 40.4}, "nuclear_stopping": {"N on Pt": {"energy_in_the_laboratory_eV": 107, "eV_Å²": {"r²SCAN": 36.1, "ZBL": 47.8}}, "Pt on N": {"energy_in_the_laboratory_eV": 1493, "eV_Å²": {"r²SCAN": 503.0, "ZBL": 666.0}}}}, {"energy_eV": 300, "area_Å²": {"r²SCAN": 1.7, "LDA": 1.69, "PBE0": 1.7, "ωB97M-V": 1.7, "MP2": 1.7, "CCSD(T)": 1.7, "ZBL": 2.04, "Kr–C": 1.9, "Molière": 2.25}, "formulas'_errors_in_%_of_r²SCAN's_area": {"ZBL": 20.0, "Kr–C": 11.8, "Molière": 32.2}, "nuclear_stopping": {"N on Pt": {"energy_in_the_laboratory_eV": 322, "eV_Å²": {"r²SCAN": 68.3, "ZBL": 81.9}}, "Pt on N": {"energy_in_the_laboratory_eV": 4478, "eV_Å²": {"r²SCAN": 951.0, "ZBL": 1140.0}}}}, {"energy_eV": 1000, "area_Å²": {"r²SCAN": 0.894, "LDA": 0.892, "PBE0": 0.894, "ωB97M-V": 0.895, "MP2": 0.896, "CCSD(T)": 0.896, "ZBL": 1.0, "Kr–C": 0.941, "Molière": 1.1}, "formulas'_errors_in_%_of_r²SCAN's_area": {"ZBL": 11.9, "Kr–C": 5.2, "Molière": 23.5}, "nuclear_stopping": {"N on Pt": {"energy_in_the_laboratory_eV": 1072, "eV_Å²": {"r²SCAN": 120.0, "ZBL": 134.0}}, "Pt on N": {"energy_in_the_laboratory_eV": 14928, "eV_Å²": {"r²SCAN": 1670.0, "ZBL": 1870.0}}}}, {"energy_eV": 3000, "area_Å²": {"r²SCAN": 0.428, "LDA": 0.427, "PBE0": 0.428, "ωB97M-V": 0.428, "MP2": 0.428, "CCSD(T)": 0.428, "ZBL": 0.472, "Kr–C": 0.446, "Molière": 0.492}, "formulas'_errors_in_%_of_r²SCAN's_area": {"ZBL": 10.3, "Kr–C": 4.3, "Molière": 15.0}, "nuclear_stopping": {"N on Pt": {"energy_in_the_laboratory_eV": 3215, "eV_Å²": {"r²SCAN": 172.0, "ZBL": 190.0}}, "Pt on N": {"energy_in_the_laboratory_eV": 44783, "eV_Å²": {"r²SCAN": 2390.0, "ZBL": 2640.0}}}}]}, "electronic_states": {"about": "In r²SCAN. The screening is the energy as a share of the bare nuclei's repulsion. The spin is the excess of electrons with one spin over those with the other, or 2S. Where S² is well over S(S + 1), the determinant mixes several spin states, and its spin needn't be the true ground state's. Other methods' spins are given where their lowest configuration's differs. A dipole is positive if the second atom's end is. The next configuration's energy is over the lowest's, and is given only where one that was run lies within 1 eV. It has to differ in its numbers of σ, π, δ or φ electrons, or of doubly filled orbitals.", "values": [{"distance_Å": 0.2, "screening": 0.218, "electrons": "30 σ, 35 π, 16 δ, 4 φ", "spin": 1, "S²": 0.76, "highest_filled_level_eV": -5.26, "dipole_D": -0.09, "starts_tried": 5}, {"distance_Å": 0.25, "screening": 0.168, "electrons": "30 σ, 35 π, 16 δ, 4 φ", "spin": 1, "S²": 0.76, "highest_filled_level_eV": -5.23, "dipole_D": -0.46, "starts_tried": 6}, {"distance_Å": 0.3, "screening": 0.131, "electrons": "30 σ, 35 π, 16 δ, 4 φ", "spin": 1, "S²": 0.76, "highest_filled_level_eV": -4.84, "dipole_D": -0.55, "starts_tried": 8}, {"distance_Å": 0.35, "screening": 0.102, "electrons": "30 σ, 35 π, 16 δ, 4 φ", "spin": 1, "S²": 0.76, "highest_filled_level_eV": -4.51, "dipole_D": 0.24, "next_configuration_eV": 0.54, "starts_tried": 9}, {"distance_Å": 0.4, "screening": 0.0811, "electrons": "31 σ, 34 π, 16 δ, 4 φ", "spin": 3, "S²": 3.76, "highest_filled_level_eV": -4.4, "dipole_D": 0.19, "spin_in_other_methods": {"LDA": 1, "PBE0": 1, "ωB97M-V": 1, "CCSD(T)": 1}, "next_configuration_eV": 0.0, "starts_tried": 10}, {"distance_Å": 0.45, "screening": 0.0652, "electrons": "31 σ, 34 π, 16 δ, 4 φ", "spin": 3, "S²": 3.76, "highest_filled_level_eV": -4.56, "dipole_D": -0.64, "next_configuration_eV": 0.5, "starts_tried": 11}, {"distance_Å": 0.5, "screening": 0.0529, "electrons": "31 σ, 34 π, 16 δ, 4 φ", "spin": 3, "S²": 3.76, "highest_filled_level_eV": -4.96, "dipole_D": -1.65, "starts_tried": 11}, {"distance_Å": 0.6, "screening": 0.0349, "electrons": "31 σ, 34 π, 16 δ, 4 φ", "spin": 3, "S²": 3.76, "highest_filled_level_eV": -4.46, "dipole_D": -1.63, "spin_in_other_methods": {"LDA": 1, "ωB97M-V": 1}, "next_configuration_eV": 0.25, "starts_tried": 14}, {"distance_Å": 0.7, "screening": 0.0225, "electrons": "32 σ, 33 π, 16 δ, 4 φ", "spin": 1, "S²": 0.76, "highest_filled_level_eV": -3.83, "dipole_D": -3.86, "starts_tried": 10}, {"distance_Å": 0.8, "screening": 0.0144, "electrons": "32 σ, 33 π, 16 δ, 4 φ", "spin": 1, "S²": 0.76, "highest_filled_level_eV": -3.59, "dipole_D": -3.21, "starts_tried": 10}, {"distance_Å": 0.9, "screening": 0.00909, "electrons": "32 σ, 33 π, 16 δ, 4 φ", "spin": 1, "S²": 0.75, "highest_filled_level_eV": -3.51, "dipole_D": -2.66, "starts_tried": 10}, {"distance_Å": 1.0, "screening": 0.0056, "electrons": "32 σ, 33 π, 16 δ, 4 φ", "spin": 1, "S²": 0.75, "highest_filled_level_eV": -3.57, "dipole_D": -2.03, "starts_tried": 10}, {"distance_Å": 1.1, "screening": 0.00323, "electrons": "32 σ, 33 π, 16 δ, 4 φ", "spin": 1, "S²": 0.75, "highest_filled_level_eV": -3.77, "dipole_D": -1.29, "starts_tried": 10}, {"distance_Å": 1.2, "screening": 0.00162, "electrons": "32 σ, 33 π, 16 δ, 4 φ", "spin": 1, "S²": 0.75, "highest_filled_level_eV": -4.11, "dipole_D": -0.49, "starts_tried": 22}, {"distance_Å": 1.3, "screening": 0.000529, "electrons": "32 σ, 33 π, 16 δ, 4 φ", "spin": 1, "S²": 0.76, "highest_filled_level_eV": -4.54, "dipole_D": 0.24, "starts_tried": 22}, {"distance_Å": 1.4, "screening": -0.000172, "electrons": "32 σ, 33 π, 16 δ, 4 φ", "spin": 1, "S²": 0.76, "highest_filled_level_eV": -5.0, "dipole_D": 0.83, "starts_tried": 26}, {"distance_Å": 1.5, "screening": -0.000591, "electrons": "32 σ, 33 π, 16 δ, 4 φ", "spin": 1, "S²": 0.76, "highest_filled_level_eV": -5.43, "dipole_D": 1.28, "spin_in_other_methods": {"Hartree–Fock": 3}, "next_configuration_eV": 0.98, "starts_tried": 26}]}, "convergence_with_the_basis": [{"distance_Å": 0.3, "r²SCAN_eV": {"double_zeta": 3454.7, "triple_zeta": 3434.1, "quadruple_zeta": 3432.0}, "triple_over_quadruple_in_%": 0.1}, {"distance_Å": 0.7, "r²SCAN_eV": {"double_zeta": 257.8, "triple_zeta": 252.5, "quadruple_zeta": 251.5}, "triple_over_quadruple_in_%": 0.4}, {"distance_Å": 1.1, "r²SCAN_eV": {"double_zeta": 24.3, "triple_zeta": 23.1, "quadruple_zeta": 22.91}, "triple_over_quadruple_in_%": 0.8}, {"distance_Å": 1.3, "r²SCAN_eV": {"double_zeta": 3.62, "triple_zeta": 3.202, "quadruple_zeta": 3.151}, "triple_over_quadruple_in_%": 1.6}], "against_VASP": {"about": "How close VASP's PAW files can come. These are other runs than those above: r²SCAN without spin and with Fermi smearing of 0.3 eV, for the pair and its atoms, so that both codes treat spin and occupations alike. The values are free energies. VASP had its PBE-made files, a cubic box of 11 Å and the stated cutoff. Its error is against PySCF with all electrons, and includes those of its frozen cores, its overlapping spheres, its cutoff and its box, and that of PySCF's basis. The box's reached 3.5% in tests with Cs, at 3 eV. VASP's error is given as a percentage only where the all-electron repulsion is over 3 eV. A null is a run that didn't converge or finish, as VASP's may not where its spheres overlap far.", "values": [{"distance_Å": 0.8, "all_electrons_eV": 138.0, "VASP_eV": {"N and Pt at 400 eV": 115.3, "N and Pt_pv at 400 eV": 154.5, "N_h_GW and Pt_sv_GW at 900 eV": 142.5}, "error_in_%": {"N and Pt at 400 eV": -16.4, "N and Pt_pv at 400 eV": 12.0, "N_h_GW and Pt_sv_GW at 900 eV": 3.3}}, {"distance_Å": 0.9, "all_electrons_eV": 76.23, "VASP_eV": {"N and Pt at 400 eV": 70.51, "N and Pt_pv at 400 eV": 88.72, "N_h_GW and Pt_sv_GW at 900 eV": 81.03}, "error_in_%": {"N and Pt at 400 eV": -7.5, "N and Pt_pv at 400 eV": 16.4, "N_h_GW and Pt_sv_GW at 900 eV": 6.3}}, {"distance_Å": 1.0, "all_electrons_eV": 40.83, "VASP_eV": {"N and Pt at 400 eV": 41.11, "N and Pt_pv at 400 eV": 48.18, "N_h_GW and Pt_sv_GW at 900 eV": 44.21}, "error_in_%": {"N and Pt at 400 eV": 0.7, "N and Pt_pv at 400 eV": 18.0, "N_h_GW and Pt_sv_GW at 900 eV": 8.3}}, {"distance_Å": 1.1, "all_electrons_eV": 19.93, "VASP_eV": {"N and Pt at 400 eV": 21.54, "N and Pt_pv at 400 eV": 23.55, "N_h_GW and Pt_sv_GW at 900 eV": 21.88}, "error_in_%": {"N and Pt at 400 eV": 8.1, "N and Pt_pv at 400 eV": 18.2, "N_h_GW and Pt_sv_GW at 900 eV": 9.8}}, {"distance_Å": 1.2, "all_electrons_eV": 7.437, "VASP_eV": {"N and Pt at 400 eV": 8.809, "N and Pt_pv at 400 eV": 9.01, "N_h_GW and Pt_sv_GW at 900 eV": 8.357}, "error_in_%": {"N and Pt at 400 eV": 18.4, "N and Pt_pv at 400 eV": 21.1, "N_h_GW and Pt_sv_GW at 900 eV": 12.4}}, {"distance_Å": 1.3, "all_electrons_eV": 0.08, "VASP_eV": {"N and Pt at 400 eV": 0.929, "N and Pt_pv at 400 eV": 0.739, "N_h_GW and Pt_sv_GW at 900 eV": 0.463}}, {"distance_Å": 1.4, "all_electrons_eV": -4.053, "VASP_eV": {"N and Pt at 400 eV": -3.585, "N and Pt_pv at 400 eV": -3.751, "N_h_GW and Pt_sv_GW at 900 eV": -3.879}}, {"distance_Å": 1.5, "all_electrons_eV": -6.156, "VASP_eV": {"N and Pt at 400 eV": -5.89, "N and Pt_pv at 400 eV": -5.994, "N_h_GW and Pt_sv_GW at 900 eV": -6.053}}, {"distance_Å": 1.6, "all_electrons_eV": -7.002, "VASP_eV": {"N and Pt at 400 eV": -6.831, "N and Pt_pv at 400 eV": -6.906, "N_h_GW and Pt_sv_GW at 900 eV": -6.925}}, {"distance_Å": 1.8, "all_electrons_eV": -6.766, "VASP_eV": {"N and Pt at 400 eV": -6.67, "N and Pt_pv at 400 eV": -6.725, "N_h_GW and Pt_sv_GW at 900 eV": -6.713}}, {"distance_Å": 2.0, "all_electrons_eV": -5.583, "VASP_eV": {"N and Pt at 400 eV": -5.527, "N and Pt_pv at 400 eV": -5.555, "N_h_GW and Pt_sv_GW at 900 eV": -5.547}}]}, "run_times": ["a free atom's levels in PySCF, in r²SCAN and then Hartree–Fock, to choose its frozen core, 2 runs (1 atoms): 2 to 10 s each on 16 vCPUs (AMD EPYC).", "all-electron runs of a free atom in PySCF: a search of its configurations in r²SCAN, and then LDA, PBE0, ωB97M-V, Hartree–Fock, MP2 and CCSD(T), 2 runs (1 atoms): 7 to 421 s each on 16 vCPUs (AMD EPYC).", "all-electron runs of the pair at each distance in PySCF: a search of its configurations in r²SCAN, and then LDA, PBE0, ωB97M-V, Hartree–Fock, MP2 and CCSD(T) (2 atoms): 1,812 s on 32 vCPUs (Intel Xeon).", "a search of the pair's configurations, in all-electron Hartree–Fock in PySCF (2 atoms): 1,037 s on 16 vCPUs (Intel Xeon).", "all-electron runs of a free atom in PySCF, from each high-spin filling of its s and d orbitals: r²SCAN, LDA, PBE0, ωB97M-V, Hartree–Fock, MP2 and CCSD(T) (1 atoms): 360 s on 16 vCPUs (AMD EPYC).", "all-electron r²SCAN single points without spin in PySCF, of the pair and its atoms (2 atoms): 143 s on 16 vCPUs (Intel Xeon)."]}